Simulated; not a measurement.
{"formula": "Ba5Zn3", "space_group": "P4/mmm", "property": "electric field gradients and quadrupole couplings", "method": {"name": "r²SCAN+rVV10", "program": "dft", "known_error": "In our tests on 74 crystals, 83 quadrupole couplings of various elements lay typically 10% from the measured ones, and within 25% four times in five, though small ones can be far off."}, "notes": ["The gradients are for atoms at rest. Vzz is the tensor's principal value of largest size. A coupling is the size of eQVzz/h, for the isotope's tabulated quadrupole moment Q (Stone, IAEA, INDC(NDS)-0833, 2021). A site's number counts its element's sites in the structure's order."], "caution": "Some of these results are doubtful; see the notes after them.", "structure": {"cell": {"a": 4.096, "c": 19.088}, "sites": [["Ba", "1a", 0, 0, 0], ["Ba", "2g", 0, 0, 0.2053], ["Ba", "2h", 0.5, 0.5, 0.4008], ["Zn", "1b", 0, 0, 0.5], ["Zn", "2h", 0.5, 0.5, 0.1082]], "relaxed_in": "r²SCAN+rVV10", "starting_structure": "a calculated one from the Alexandria database"}, "values": {"sites": {"Ba1": {"Vzz_1e21_V_per_m2": 3.19, "asymmetry": 0.0, "isotope": "137Ba", "quadrupole_coupling_size_MHz": 18.2, "highest_NQR_line_MHz": 9.11}, "Ba2": {"Vzz_1e21_V_per_m2": -0.28, "asymmetry": 0.0, "isotope": "137Ba", "quadrupole_coupling_size_MHz": 1.59, "highest_NQR_line_MHz": 0.795}, "Ba3": {"Vzz_1e21_V_per_m2": 0.99, "asymmetry": 0.0, "isotope": "137Ba", "quadrupole_coupling_size_MHz": 5.66, "highest_NQR_line_MHz": 2.83}, "Zn1": {"Vzz_1e21_V_per_m2": 1.0, "asymmetry": 0.0, "Vzz_axis": "along c", "isotope": "67Zn", "quadrupole_coupling_size_MHz": 2.94, "highest_NQR_line_MHz": 0.882}, "Zn2": {"Vzz_1e21_V_per_m2": 0.75, "asymmetry": 0.0, "Vzz_axis": "along c", "isotope": "67Zn", "quadrupole_coupling_size_MHz": 2.21, "highest_NQR_line_MHz": 0.664}}}, "ground_state": {"method": "r²SCAN+rVV10", "program": "dft", "energy_above_hull_meV_per_atom": 11, "magnetic_order": "none"}, "notes_on_the_results": {"notes": ["At Ba1, Ba2 and Ba3, a coarser mesh of k-points may change the gradient by up to a quarter, or by 0.04 × 10²¹ V/m² where it is small.", "The remaining notes are on the crystal's structure and ground state.", "Learned potentials relaxed some other structures of this formula and put them higher, and DFT didn't calculate them, so one may still be lower."]}, "run_times": {"this_property": ["r²SCAN+rVV10 single point with electric field gradients, 2 runs (8 atoms): 11 s (576 k-points) and 20 s (1,176 k-points) on 16 vCPUs (AMD EPYC)."]}}